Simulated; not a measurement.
{"formula": "Ca2Pd4SnSi3", "space_group": "P-4m2", "property": "electric field gradients and quadrupole couplings", "method": {"name": "r²SCAN", "program": "our DFT code", "known_error": "In our tests on 74 crystals, 83 quadrupole couplings of various elements lay typically 10% from the measured ones, and within 25% four times in five, though small ones can be far off."}, "notes": ["The gradients are for atoms at rest. Vzz is the tensor's principal value of largest size. A coupling is the size of eQVzz/h, for the isotope's tabulated quadrupole moment Q (Stone, IAEA, INDC(NDS)-0833, 2021). A site's number counts its element's sites in the structure's order.", "Spin–orbit coupling is left out, which can move the gradients at and beside Sn. In our tests it moved some heavy elements' by next to nothing, and Bi's in Bi₂Se₃ by over half."], "caution": "Some of these results are doubtful; see the notes after them.", "values": {"sites": {"Ca": {"Vzz_1e21_V_per_m2": 1.08, "asymmetry": 0.13, "Vzz_axis": "along c", "isotope": "43Ca", "quadrupole_coupling_size_MHz": 1.06, "highest_NQR_line_MHz": 0.227}, "Pd1": {"Vzz_1e21_V_per_m2": 4.75, "asymmetry": 0.0, "isotope": "105Pd", "quadrupole_coupling_size_MHz": 75.7, "highest_NQR_line_MHz": 22.7}, "Pd2": {"Vzz_1e21_V_per_m2": 4.91, "asymmetry": 0.0, "isotope": "105Pd", "quadrupole_coupling_size_MHz": 78.4, "highest_NQR_line_MHz": 23.5}, "Pd3": {"Vzz_1e21_V_per_m2": -3.89, "asymmetry": 0.38, "isotope": "105Pd", "quadrupole_coupling_size_MHz": 62.1, "highest_NQR_line_MHz": 18.1}, "Sn": {"Vzz_1e21_V_per_m2": -16.5, "asymmetry": 0.0}, "Si1": {"Vzz_1e21_V_per_m2": -3.03, "asymmetry": 0.0}, "Si2": {"Vzz_1e21_V_per_m2": -1.09, "asymmetry": 0.11}}}, "structure": {"cell": {"a": 4.226, "c": 10.391}, "sites": [["Ca", "2g", 0, 0.5, 0.2414], ["Pd", "1a", 0, 0, 0], ["Pd", "1b", 0.5, 0.5, 0], ["Pd", "2g", 0, 0.5, 0.6503], ["Sn", "1c", 0.5, 0.5, 0.5], ["Si", "1d", 0, 0, 0.5], ["Si", "2g", 0, 0.5, 0.8805]], "relaxed_in": "r²SCAN", "starting_structure": "a calculated one from the Alexandria database"}, "ground_state": {"method": "r²SCAN", "program": "our DFT code", "energy_above_hull_meV_per_atom": 60, "magnetic_order": "none"}, "notes_on_the_results": {"notes": ["The gradient at Pd1, Pd2 and Pd3 is what is left of large parts that cancel. In our repeats of gradients over 0.3 × 10²¹ V/m² that passed our other checks, our DFT code's and VASP's sizes differed by over a quarter at 3 of 36 sites of Pd and 12 of 55 of Pt.", "At Pd1, Pd2, Pd3, Sn, Si1 and Si2, a coarser mesh of k-points may change the gradient by up to a quarter, or by 0.04 × 10²¹ V/m² where it is small."]}, "run_times": {"this_property": ["Our DFT code, r²SCAN single point with electric field gradients (10 atoms, 2,250 k-points): 27 s on 16 vCPUs (AMD EPYC).", "Our DFT code, r²SCAN single point with electric field gradients (10 atoms, 968 k-points): 36 s on 4 vCPUs (AMD EPYC).", "Together these used 9.6 vCPU-minutes."]}}